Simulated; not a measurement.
{"formula": "Ag3InAl", "space_group": "P2_1/c", "property": "plasma frequency and Fermi velocity", "method": {"name": "r²SCAN", "program": "The DFT code and BoltzTraP2 26.3.1", "known_error": "In our tests on 28 metals, its plasma frequencies missed the measured ones by 13% in the median and were mostly too high, most of all in the magnets Fe and FeSn, at 1.7 and 2.6 times the measured."}, "notes": ["BoltzTraP2 interpolated the bands from 9372 irreducible k-points. The sums over the Fermi surface are at 300 K, without spin–orbit coupling. The plasma frequency is Drude's, unscreened. All electrons are taken to have one mean free path λ, which isn't calculated. Correlations that make electrons heavier are left out."], "structure": {"cell": {"a": 7.269, "b": 5.8, "c": 9.773, "beta": 119.25}, "sites": [["Ag", "4e", 0.0057, 0.126, 0.2513], ["Ag", "4e", 0.2142, 0.1281, 0.0597], ["Ag", "4e", 0.4024, 0.6281, 0.8536], ["In", "4e", 0.2082, 0.6353, 0.0559], ["Al", "4e", 0.3846, 0.1236, 0.8574]], "relaxed_in": "r²SCAN", "starting_structure": "a calculated one from the Alexandria database"}, "values": {"plasma_frequency_eV": 6.11, "rms_fermi_velocity_1e5_m_per_s": 9.33, "resistivity_times_mean_free_path_1e-16_ohm_m2": 13.4, "lowest_plasma_frequency_eV": 5.95, "highest_plasma_frequency_eV": 6.33, "resistivity_times_mean_free_path_along_best_axis_1e-16_ohm_m2": 12.3, "resistivity_times_mean_free_path_along_worst_axis_1e-16_ohm_m2": 14.3}, "ground_state": {"method": "r²SCAN", "program": "dft", "energy_above_hull_meV_per_atom": 72, "magnetic_order": "none"}, "notes_on_the_results": {"notes": ["The plasma frequency is 6.33 eV at 9° from the normal to the bc plane, 6.03 along b and 5.95 at 9° from c, with a root mean square of 6.11. On their own k-mesh, these sums have 0.30 states per eV and atom at the Fermi level.", "The resistivity times λ is 12.3 × 10⁻¹⁶ Ω m² at 3° from a, 13.9 along b and 14.3 at 3° from the normal to the ab plane, with a harmonic mean of 13.4."]}, "run_times": {"this_property": ["r²SCAN single point with band energies, 32 runs (20 atoms, 120 k-points): from 30 s (bands at 586 k-points) to 1.9 min (bands at 320 k-points) on 16 vCPUs, summing to 37 min.", "BoltzTraP2, band interpolation and Boltzmann transport, 4 runs (20 atoms, 10 bands): from 7 s (63 irreducible k-points) to 16 s (1,208 irreducible k-points) on 4 vCPUs (Intel Xeon), summing to 44 s.", "BoltzTraP2, band interpolation and Boltzmann transport, 2 runs (20 atoms, 10 bands): 35 s (3,289 irreducible k-points) and 3.6 min (9,372 irreducible k-points) on 32 vCPUs (Intel Xeon).", "Together these used 12 vCPU-hours."]}}